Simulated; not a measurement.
{"formula": "RbNa2CeBr8", "space_group": "P2/m", "property": "magnetic ground state among collinear orders", "method": {"name": "r²SCAN+rVV10", "program": "dft", "known_error": "On compounds of Ce, Yb and the actinides in our tests, it told rightly whether a magnet has a net moment or is an antiferromagnet in 29 of 41, and gave moments to 30 of 43 that have no magnetic order. Its competing phases and elements may have used any of our builds. Put on one zero, their energies agreed within 0.13 meV per atom in nine of ten, but about one magnetic run in fifty ended in another state."}, "notes": ["r²SCAN leaves the 4f electron of trivalent Ce at the Fermi level, which can make an insulator a metal. A partly filled 4f shell has several states in r²SCAN, and a calculation can end in one that is up to 0.1 eV per atom above the lowest."], "caution": "Some of these results are doubtful; see the notes after them.", "structure": {"cell": {"a": 6.056, "b": 9.749, "c": 7.015, "beta": 91.45}, "sites": [["Rb", "1a", 0, 0, 0], ["Na", "2l", 0.5, 0.2667, 0.5], ["Ce", "1b", 0, 0.5, 0], ["Br", "2m", 0.2473, 0, 0.4832], ["Br", "2n", 0.2491, 0.5, 0.3382], ["Br", "4o", 0.251, 0.2905, 0.8476]], "relaxed_in": "r²SCAN+rVV10", "starting_structure": "a calculated one from the Alexandria database"}, "values": {"magnetic_order": "none", "kind_of_order_is_decided_in_this_method": true, "net_moment_μB_per_formula_unit": 0.0}, "ground_state": {"method": "r²SCAN+rVV10", "program": "dft", "energy_above_hull_meV_per_atom": 76}, "notes_on_the_results": {"notes": ["No lower state came from starting with parallel or opposed spins. The first, coarse run had moments, which died in the relaxation.", "In our runs, under 1% of the halogen-rich crystals that began from a measured structure were metals without moments. So the real crystal may distort, split its valences or take moments, and have a gap, though HSE06 seldom opened one in such a metal's own structure."]}}